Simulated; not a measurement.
{"formula": "Rb2Mg5P4", "space_group": "Cmcm", "property": "refractive index and optical absorption", "method": {"name": "r²SCAN by independent particles, moved to HSE06's gap, without excitons, local fields, phonons or spin–orbit coupling", "program": "dft", "known_error": "In our tests on 54 crystals with direct gaps over 1.2 eV, it missed the refractive index measured below the gap by 3% on average, while Abbe numbers were about a quarter too high, and absorption near the edge was often only half the measured."}, "notes": ["The onsets share the error of HSE06's gap. In our tests on 150 semiconductors to which it gave 1 to 4 eV, HSE06 missed the measured gap by 0.3 eV on average, and was up to about 1 eV too narrow in ionic ones.", "The remaining notes are on the crystal's structure and ground state.", "The gap in r²SCAN is typically 20 to 30% too narrow, by our tests."], "structure": {"cell": {"a": 11.937, "b": 7.179, "c": 12.048}, "sites": [["Rb", "8e", 0.2108, 0, 0], ["Mg", "4c", 0, 0.0087, 0.25], ["Mg", "8f", 0, 0.3576, 0.6084], ["Mg", "8g", 0.1458, 0.3754, 0.25], ["P", "8f", 0, 0.2773, 0.0982], ["P", "8g", 0.1549, 0.7456, 0.25]], "relaxed_in": "r²SCAN", "starting_structure": "a guess, made by putting other elements into another crystal's structure, and relaxing or resizing it with learned potentials"}, "values": {"refractive_index_at_long_wavelengths": 2.57, "electronic_permittivity": 6.59, "refractive_index_at_589_nm": 2.83, "refractive_index_at_589_nm_by_polarisation": {"along a": 2.81, "along b": 2.85, "along c": 2.82}, "birefringence_at_long_wavelengths": 0.03, "birefringence_at_589_nm": 0.039, "abbe_number": null, "onset_of_direct_absorption_at_1_per_μm_eV": 2.78, "onset_above_band_gap_eV": 0.07, "onset_of_direct_absorption_at_10_per_μm_eV": 3.4, "direct_absorption_at_589_nm_per_μm": 0, "efficiency_of_an_ideal_solar_cell_0.5_μm_thick_by_direct_absorption_percent": 7.3}, "ground_state": {"method": "r²SCAN", "program": "dft", "energy_above_hull_meV_per_atom": 0, "magnetic_order": "none"}, "notes_on_the_results": {"notes": ["Every transition is moved up by 0.14 eV, which makes the least direct gap 2.71 eV, as in HSE06. That is also its band gap, to within 0.02 eV.", "The transition across r²SCAN's least direct gap, at Γ, is allowed: its Kane energy 2|p|²/m is 6.54 eV, as a mean over polarisations (9.4 along a, 0.00 along b and 10 along c). That is summed over the 2 transitions within about 0.03 eV of the lowest. Another strong transition lies only 0.08 eV higher, and isn't counted.", "The polarisations' onsets lie close together: their spread, from where one reaches 1 per μm to where all do, is 0.07 eV.", "Up to 10 eV, the mean ε₂, smoothed by 0.1 eV, has a peak of 16 at 4.1 eV.", "The mean index rises by 0.2512 from 656 to 486 nm, for an Abbe number of 7.3, which doesn't count, since the crystal absorbs at or near those wavelengths.", "Sunlight (AM1.5G) offers 4.0 mA/cm² above the band gap of 2.70 eV, of which a film 500 nm thick on a mirror, with no reflection at its front, absorbs 3.3. With only the radiative loss of a perfect absorber with that gap, a film's efficiency would be 7.3%."]}, "run_times": {"this_property": ["HSE06 single point with band energies (22 atoms, 24 k-points, bands at 6 k-points): 23 s on 32 vCPUs (AMD EPYC).", "r²SCAN single point with independent-particle optics (22 atoms, 32 k-points, 184 bands, k·p interpolation between the k-points): 1.9 min on 4 vCPUs (AMD EPYC).", "r²SCAN single point with independent-particle optics (22 atoms, 32 k-points, 1 k-point for the optics, 43 empty bands): 28 s on 4 vCPUs (AMD EPYC).", "Together these used 22 vCPU-minutes."]}}